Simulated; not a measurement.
{"formula": "MgSnP2", "space_group": "I-42d", "property": "point defect", "of": {"defect": "Sn on Mg's site"}, "method": {"name": "r²SCAN supercell at one k-point, searched from several starting structures in PBEsol, corrected for its size, and set against HSE06's band edges", "program": "VASP 6.6.1, with our DFT code for the band edges and the permittivity, and pydefect 0.10.1 for the correction", "known_error": "This sort of defect wasn't checked systematically, but donors' levels deeper than 0.1 eV were 0.4 eV from measured ones on average, and anion vacancies' 0.6 eV; formation energies were 0.5 eV off for Schottky and Frenkel pairs, nearly all in halides, and a like calculation of neutral oxygen vacancies was 0.8 eV off."}, "notes": ["Charges from +2 to −4 were calculated, in a supercell of 48 atoms whose images lie 11.0 Å apart. There, at one mean-value k-point, away from Γ, VASP relaxed 27 defect structures with PBEsol, and then, with r²SCAN, the best at each charge that the defect held. A relaxation stops, often at its first step in the second functional, once it is predicted to gain under 4 meV more in the first or 8 meV in the second, and that gain is counted. One that runs out of steps may have up to 50 meV left. The size correction (after Kumagai and Oba) uses a static permittivity of 10.4 to 11.1 by axis.", "Only the nearest neighbours are listed, so longer bonds may be left out.", "The remaining notes are on the crystal's structure and ground state.", "The gap in r²SCAN is typically 20 to 30% too narrow, by our tests."], "caution": "Some of these results are doubtful; see the notes after them.", "structure": {"cell": {"a": 5.901, "c": 11.496}, "sites": [["Mg", "4a", 0, 0, 0], ["Sn", "4b", 0, 0, 0.5], ["P", "8d", 0.2537, 0.25, 0.125]], "relaxed_in": "r²SCAN", "starting_structure": "a calculated one from the Materials Project"}, "values": {"host_band_gap_eV": 2.09, "stable_charges": null, "transition_levels": [{"charges": "+2/+1", "above_valence_band_eV": null, "below_conduction_band_eV": null}, {"charges": "+1/0", "above_valence_band_eV": null, "below_conduction_band_eV": null}], "formation_energy_with_fermi_level_at_valence_band_top_eV": {"+2": -1.38, "+1": null, "0": 1.67, "-1": 4.01, "-2": 5.98, "-3": 8.7}, "formation_energy_with_fermi_level_in_mid_gap_eV": null, "growth_for_these_energies": {"favours_the_defect": "most", "chemical_potentials_from_elements_at_0_K_eV": {"Sn": 0.0, "Mg": -1.32}, "in_equilibrium_with": ["elemental Sn", "solid MgP₄ from the Materials Project"]}, "opposite_growth": {"chemical_potentials_from_elements_at_0_K_eV": {"Sn": -0.04, "Mg": -1.25}, "in_equilibrium_with": ["solid Mg₃P₂ from the Materials Project", "solid MgP₄ from the Materials Project"], "adds_to_formation_energy_eV": 0.11}, "unpaired_electrons": {"+2": 0, "+1": 1, "0": 0}}, "ground_state": {"method": "r²SCAN", "program": "our DFT code", "energy_above_hull_meV_per_atom": 0, "magnetic_order": "none"}, "notes_on_the_results": {"notes": ["Aligned by the mean electrostatic potential, HSE06's valence-band top lies 0.27 eV below r²SCAN's, and its conduction-band bottom 0.06 eV above r²SCAN's, whose gap is 1.76 eV with the supercell's settings. These values leave out spin–orbit coupling, which hardly changes the ground state's gap. Unless it is said below, a deep level stays put while those edges move, so its depth changes by that edge's shift.", "The charges' crossing (+2/0) lies 1.52 eV above the valence-band top. No negative state was found to be stable in the gap (though the crossing (0/−2) lies only 0.06 eV inside the conduction band).", "At a charge of +2, it has 4 P at 2.56 Å, where Mg had 4 P at 2.55 Å. At a charge of 0, it has 4 P at 2.66 to 2.74 Å, where Mg had 4 P at 2.55 Å, and lies 0.5 Å off the site. At a charge of +1 the defect has the localised electron. 29% of its orbital is on one Sn, with 35% in all on three P nearby. The Sn's 4 bonds to P, of 2.56 Å, lengthen by between 0.06 and 0.09 Å.", "At a charge of −2 it or the atoms near it can rearrange, but the best such structure that was found misses being stable by 0.12 eV where it comes nearest: it has 3 P at 2.65 to 2.84 Å, where Mg had 4 P at 2.55 Å (of which 1 P is now 3.60 Å away), and lies 0.6 Å off the site, and one P atom has moved 1.7 Å away from the defect's site.", "The following capture's numbers are only for information, and aren't settled, since the energy of one of its two charges isn't. At a charge of +1 the defect can capture a hole from the valence-band top, which frees 1.22 eV. The atoms then move, by 2.8 amu^½ Å in mass-weighted distance, and give 0.31 eV to phonons, so the emission peaks at 0.90 eV. Of that relaxation, 0.05 eV is the correction for the cell's size, mostly for the ions' polarisation beyond it. The motion and its forces are only those within the cell. By the forces that set off that motion, the phonons' mean energy is 30 meV, and so the Huang–Rhys factor is 10. That makes the band 0.23 eV wide at half its height in the cold, and 0.32 eV at 300 K. The two states' parabolas cross 0.65 eV up, which is the classical barrier to capture without light. Any error in HSE06's gap passes into these energies.", "At a charge of −4 at least one starting structure didn't settle, or rearranged the whole cell, and is left out.", "At a charge of +1 the electron is loosely trapped. In our tests such ones came out up to 1.1 eV deeper than in HSE06, so that charge's energy and levels aren't settled. That charge may be the lowest in mid-gap, so the energy there isn't settled.", "These numbers aren't settled, and are only for information. The charges that came out stable are +2, +1 and 0. With the Fermi level at the valence-band top, the formation energy came out at −0.16 eV at a charge of +1. A localised carrier's energy is from an orbital of the distorted cell without it, and moves with its band edge from r²SCAN to HSE06. Counted from the valence-band top, the runs put the level (+2/+1) at 1.22 eV and the level (+1/0) at 1.83 eV. In mid-gap the formation energy came out at 0.71 eV.", "With the Fermi level at the valence-band top, the formation energy is 11.65 eV at a charge of −4. By these runs that charge is never stable, and in a larger cell the defect may not keep it.", "With the Fermi level less than 0.69 eV above the valence-band top its energy is below zero, so it would form until it had pushed the Fermi level back."]}, "run_times": {"this_property": ["Our DFT code, r²SCAN single point (8 atoms, 75 k-points): 9 s on 4 vCPUs (Intel Xeon Platinum 8488C).", "Our DFT code, HSE06 single point with band energies (8 atoms, 75 k-points, bands at 3 k-points): 26 s on 16 vCPUs (AMD EPYC).", "Our DFT code, r²SCAN single point with band energies (8 atoms, 5×5×5 k-mesh, bands at 4 k-points): 4 s on 4 vCPUs (AMD EPYC 9R45).", "Our DFT code, r²SCAN DFPT Γ-point phonons, permittivity and Born charges with their ground state (8 atoms, 75 k-points, 7×7×7 k-mesh for the density and further k-points of its own for the field's response): 73 s on 4 vCPUs (Intel Xeon 6975P-C).", "pydefect, finite-size charge corrections, 32 runs: 2 to 3 s each on 4 vCPUs, summing to 67 s.", "Its runs, timed or not, include those on the perfect crystal, and any on an element, but not those behind its hull of competing phases."]}}